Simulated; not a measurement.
{"material": "amorphous Si₀.₈Al₀.₂O₀.₇₆N₀.₇₆ on 4H-SiC", "family": "amorphous insulators on GaN and silicon carbide", "design": {"channel": "4H-SiC", "host": "Si", "guest": "Al", "share": 0.2, "nitrogen": 0.5}, "what": "one cell of amorphous Si₀.₈Al₀.₂O₀.₇₆N₀.₇₆", "formula": "Al10N38O38Si40", "method": "Quenched from the melt with the learned potential PET-MAD, which also gave the vibrations, and relaxed with its cell in r²SCAN (our DFT code). The gap with vibrations is from one snapshot, so its difference from the gap at rest is noisy. A gap is at Γ. It passes over one filled level for every 20 anions, and up to as many empty ones that are spread over fewer than ten atoms. The optical permittivity is from r²SCAN in VASP.", "check_against_measurements": {"summary": "Barriers for holes were compared with 18 photoemission values from three groups, mostly of simple oxides on GaN. A change of insulator within one group's values was 0.63 eV off, against 1.03 eV for predicting no change, but among the metal oxides alone it was hardly better than predicting no change. Barriers for electrons failed the same check (1.6 eV off, no better than no change), and oxynitrides, the interface's own dipole and the other properties are unchecked.", "properties": {"barrier for holes": {"bar": "missed, with an error in a change of 0.63 eV, where 0.5 was allowed and predicting no change gives 1.03", "least_change_taken_as_resolved": "0.65 eV"}}, "failed": {"barrier for electrons": "an error in a change of 1.63 eV, against a bar of 0.50 and 1.60 for predicting no change"}}, "known_limit": "Against 12 measured cases on GaN and SiC, ten of this method's conduction edges were within about 0.8 eV, as often high as low. MgO's was about 3 eV too low, and that of an oxide of Al and Ti 1.5 eV too high. So a change in the barrier for electrons between insulators was no better than predicting none.", "caveats": ["By our own rule, a cell is partly crystallised if its cations' strongest Bragg peak is over half a perfect crystal's. Glassy ones have 0.15 to 0.4 of it, and some lie between.", "The hybrid's gaps of these glasses can miss those of real films by about 2 eV either way. Silica's is 9.9 eV against a measured 8.9 (Afanas'ev and Stesmans, 2000), and MgO's barriers on GaN are 2.3 eV for holes and 0.1 for electrons, against a measured 1.2 and 2.8 (Supardan and colleagues, 2019)."], "quench_ps": 13.8, "partly_crystallised": false, "density_g_cm3": 2.611, "optical_permittivity_zz": 3.046, "gap_ev": {"r2scan": 4.404, "hse06": 5.333, "dielectric_dependent_pbe0": 6.335, "dielectric_dependent_pbe0_with_vibrations": 5.211}, "cations": {"Al": {"anions_around": 4.2, "median_bond_angstrom": 1.878}, "Si": {"anions_around": 3.925, "median_bond_angstrom": 1.693}}, "largest_force_left_ev_angstrom": 0.052, "structure_from_learned_potential": {"lattice_angstrom": [[11.738, 0.0, 0.0], [0.0, 11.738, 0.0], [0.0, 0.0, 11.738]], "sites_fractional": [["Si", 0.2789, 0.8562, 0.1279], ["N", 0.8945, 0.4283, 0.7881], ["O", 0.6249, 0.7012, 0.0655], ["O", 0.1099, 0.5127, 0.8274], ["O", 0.8362, 0.8575, 0.7191], ["Si", 0.0501, 0.6225, 0.3269], ["O", 0.346, 0.2203, 0.483], ["Si", 0.7039, 0.564, 0.6107], ["O", 0.5893, 0.9485, 0.3231], ["Si", 0.666, 0.8489, 0.38], ["Si", 0.367, 0.5266, 0.983], ["N", 0.0487, 0.1325, 0.0163], ["O", 0.6616, 0.4875, 0.136], ["Si", 0.9378, 0.4645, 0.6547], ["O", 0.9981, 0.3706, 0.5787], ["Al", 0.0271, 0.4106, 0.8898], ["Si", 0.7813, 0.1872, 0.4743], ["N", 0.7499, 0.1113, 0.347], ["Si", 0.4955, 0.4393, 0.5749], ["Al", 0.8612, 0.8368, 0.8628], ["Si", 0.6032, 0.243, 0.8812], ["Al", 0.8029, 0.8807, 0.148], ["N", 0.523, 0.1182, 0.2022], ["Si", 0.378, 0.0885, 0.5179], ["Si", 0.8005, 0.8123, 0.5948], ["O", 0.5889, 0.7362, 0.3993], ["N", 0.3336, 0.9811, 0.1752], ["Si", 0.1209, 0.6147, 0.7422], ["Si", 0.9936, 0.4409, 0.162], ["O", 0.1157, 0.29, 0.8857], ["Al", 0.3826, 0.3455, 0.8152], ["N", 0.2814, 0.3969, 0.3227], ["O", 0.3611, 0.7472, 0.1659], ["N", 0.9362, 0.7215, 0.9433], ["N", 0.5122, 0.0857, 0.5664], ["O", 0.8393, 0.0794, 0.9497], ["O", 0.3086, 0.4283, 0.912], ["Si", 0.7734, 0.5266, 0.2122], ["Si", 0.2785, 0.7636, 0.8686], ["O", 0.3848, 0.008, 0.4047], ["Si", 0.7633, 0.4548, 0.8398], ["N", 0.4512, 0.6822, 0.6846], ["O", 0.9348, 0.166, 0.222], ["Si", 0.5959, 0.5972, 0.3874], ["Si", 0.5845, 0.201, 0.6145], ["N", 0.3627, 0.8624, 0.801], ["N", 0.0966, 0.5334, 0.227], ["N", 0.6189, 0.1283, 0.963], ["N", 0.0046, 0.6004, 0.6505], ["O", 0.2906, 0.0492, 0.6164], ["N", 0.314, 0.5187, 0.1225], ["N", 0.7103, 0.1304, 0.5921], ["Si", 0.2078, 0.4368, 0.2009], ["Si", 0.9074, 0.8272, 0.3624], ["N", 0.961, 0.959, 0.3337], ["O", 0.8359, 0.6299, 0.1356], ["O", 0.9543, 0.5604, 0.4193], ["O", 0.8202, 0.4965, 0.5751], ["O", 0.1108, 0.1755, 0.6504], ["N", 0.968, 0.4795, 0.0231], ["Si", 0.4108, 0.0601, 0.2771], ["N", 0.5735, 0.7459, 0.843], ["Si", 0.2298, 0.1411, 0.7047], ["Si", 0.6314, 0.5608, 0.0244], ["Si", 0.2595, 0.1077, 0.1585], ["N", 0.2166, 0.0732, 0.8381], ["Si", 0.9594, 0.0269, 0.9878], ["O", 0.575, 0.2322, 0.747], ["N", 0.9118, 0.7765, 0.5028], ["Al", 0.043, 0.233, 0.5321], ["O", 0.1262, 0.0814, 0.2041], ["O", 0.1347, 0.2461, 0.4144], ["N", 0.3139, 0.1731, 0.272], ["N", 0.7114, 0.8991, 0.5138], ["N", 0.5943, 0.5353, 0.5246], ["N", 0.149, 0.7398, 0.8099], ["N", 0.7545, 0.5599, 0.9401], ["Si", 0.6272, 0.9971, 0.5862], ["N", 0.7248, 0.5538, 0.3437], ["Si", 0.3478, 0.5144, 0.3783], ["Si", 0.8845, 0.6006, 0.0051], ["Si", 0.1703, 0.1759, 0.9386], ["Si", 0.3644, 0.6199, 0.2209], ["O", 0.1174, 0.6712, 0.4423], ["N", 0.2362, 0.863, 0.9793], ["O", 0.1554, 0.8401, 0.1857], ["Al", 0.527, 0.5896, 0.8002], ["Si", 0.9983, 0.6582, 0.5199], ["N", 0.2778, 0.1777, 0.038], ["Al", 0.0559, 0.9419, 0.2162], ["O", 0.4738, 0.2745, 0.927], ["N", 0.7225, 0.0101, 0.1417], ["Al", 0.0713, 0.8024, 0.9266], ["O", 0.7642, 0.3224, 0.4569], ["N", 0.7797, 0.8229, 0.2936], ["O", 0.3163, 0.2464, 0.7298], ["Al", 0.8302, 0.4474, 0.4055], ["Si", 0.3626, 0.5762, 0.6447], ["O", 0.9856, 0.7383, 0.285], ["Si", 0.0483, 0.1939, 0.1516], ["O", 0.9889, 0.93, 0.8906], ["N", 0.7409, 0.8821, 0.9686], ["Si", 0.3137, 0.9731, 0.888], ["O", 0.6718, 0.5164, 0.7409], ["O", 0.5693, 0.9104, 0.6842], ["Si", 0.639, 0.7827, 0.9572], ["O", 0.7301, 0.6959, 0.6218], ["Si", 0.8984, 0.0926, 0.3397], ["O", 0.5432, 0.3146, 0.5491], ["O", 0.3332, 0.652, 0.9258], ["O", 0.6988, 0.3427, 0.8889], ["Si", 0.6474, 0.0609, 0.2533], ["N", 0.5125, 0.5305, 0.9524], ["N", 0.3735, 0.4996, 0.5173], ["Si", 0.4884, 0.8117, 0.7418], ["Al", 0.4658, 0.1411, 0.0287], ["N", 0.4759, 0.5617, 0.3059], ["N", 0.8766, 0.4294, 0.245], ["O", 0.9475, 0.9367, 0.1015], ["Si", 0.7174, 0.0371, 0.0024], ["O", 0.2305, 0.5965, 0.6601], ["N", 0.9231, 0.1557, 0.4671], ["N", 0.1002, 0.3315, 0.1602], ["N", 0.4452, 0.465, 0.7152], ["O", 0.4233, 0.0175, 0.9537], ["Si", 0.2644, 0.2583, 0.3767]]}, "structure_after_r2scan": {"lattice_angstrom": [[11.97, -0.046, 0.006], [-0.046, 11.429, 0.158], [0.006, 0.158, 11.778]], "sites_fractional": [["Si", 0.2773, 0.8592, 0.1255], ["N", 0.8916, 0.4315, 0.7905], ["O", 0.615, 0.6947, 0.0685], ["O", 0.106, 0.5196, 0.8405], ["O", 0.838, 0.8672, 0.718], ["Si", 0.0482, 0.6289, 0.3262], ["O", 0.3464, 0.2227, 0.4781], ["Si", 0.7071, 0.5655, 0.614], ["O", 0.5921, 0.9539, 0.326], ["Si", 0.6681, 0.8524, 0.3823], ["Si", 0.3666, 0.5193, 0.9781], ["N", 0.0438, 0.1327, 0.0158], ["O", 0.6638, 0.4809, 0.1391], ["Si", 0.9368, 0.464, 0.6563], ["O", 0.9933, 0.3675, 0.5819], ["Al", 0.0197, 0.4121, 0.8928], ["Si", 0.7809, 0.1888, 0.4712], ["N", 0.7518, 0.1181, 0.3415], ["Si", 0.5015, 0.4399, 0.5855], ["Al", 0.8628, 0.8397, 0.8605], ["Si", 0.6052, 0.2363, 0.8774], ["Al", 0.8032, 0.8697, 0.1502], ["N", 0.5248, 0.1185, 0.1964], ["Si", 0.3809, 0.0873, 0.5161], ["Si", 0.8045, 0.8173, 0.5966], ["O", 0.5824, 0.7414, 0.399], ["N", 0.3326, 0.9845, 0.1741], ["Si", 0.1236, 0.6141, 0.7437], ["Si", 0.9913, 0.4454, 0.1645], ["O", 0.1055, 0.2909, 0.8765], ["Al", 0.3853, 0.3351, 0.8181], ["N", 0.2729, 0.4038, 0.3267], ["O", 0.3669, 0.749, 0.1615], ["N", 0.9386, 0.7183, 0.9331], ["N", 0.5132, 0.0845, 0.5619], ["O", 0.8394, 0.0765, 0.9499], ["O", 0.3092, 0.419, 0.9104], ["Si", 0.7714, 0.5316, 0.2121], ["Si", 0.2788, 0.7653, 0.8679], ["O", 0.3879, 0.0101, 0.4013], ["Si", 0.7625, 0.4545, 0.841], ["N", 0.4477, 0.6835, 0.6882], ["O", 0.9375, 0.1741, 0.2185], ["Si", 0.597, 0.6022, 0.3937], ["Si", 0.5862, 0.1994, 0.6123], ["N", 0.3661, 0.8678, 0.805], ["N", 0.0972, 0.5422, 0.226], ["N", 0.6221, 0.1159, 0.9566], ["N", 0.0112, 0.5989, 0.65], ["O", 0.2936, 0.0465, 0.6142], ["N", 0.3159, 0.5151, 0.1221], ["N", 0.7092, 0.1296, 0.5894], ["Si", 0.2015, 0.4407, 0.2015], ["Si", 0.9037, 0.8326, 0.3654], ["N", 0.9598, 0.9644, 0.3318], ["O", 0.8289, 0.6406, 0.1299], ["O", 0.9541, 0.5647, 0.42], ["O", 0.8218, 0.5011, 0.5764], ["O", 0.1149, 0.1717, 0.645], ["N", 0.9588, 0.4779, 0.0262], ["Si", 0.4102, 0.0646, 0.2725], ["N", 0.5717, 0.7446, 0.8451], ["Si", 0.2313, 0.1387, 0.7009], ["Si", 0.6295, 0.5531, 0.0256], ["Si", 0.2558, 0.1119, 0.1554], ["N", 0.2148, 0.0742, 0.8368], ["Si", 0.9576, 0.0244, 0.9894], ["O", 0.5757, 0.2311, 0.7441], ["N", 0.9131, 0.7799, 0.5057], ["Al", 0.0402, 0.2304, 0.5313], ["O", 0.126, 0.078, 0.2045], ["O", 0.1329, 0.2406, 0.4138], ["N", 0.3131, 0.1794, 0.267], ["N", 0.7127, 0.8997, 0.5137], ["N", 0.5965, 0.5397, 0.5302], ["N", 0.1543, 0.7447, 0.8034], ["N", 0.7493, 0.5621, 0.9399], ["Si", 0.6281, 0.9958, 0.5844], ["N", 0.7178, 0.5567, 0.3416], ["Si", 0.365, 0.487, 0.3894], ["Si", 0.8802, 0.6023, 0.0021], ["Si", 0.1617, 0.1769, 0.9343], ["Si", 0.3891, 0.6163, 0.1936], ["O", 0.1165, 0.6763, 0.4394], ["N", 0.2357, 0.8618, 0.9793], ["O", 0.161, 0.8347, 0.1903], ["Al", 0.5276, 0.5884, 0.8026], ["Si", 0.0012, 0.6618, 0.5205], ["N", 0.2597, 0.1861, 0.036], ["Al", 0.0541, 0.9311, 0.2179], ["O", 0.4794, 0.2671, 0.9271], ["N", 0.7224, 0.0034, 0.142], ["Al", 0.0713, 0.8013, 0.9174], ["O", 0.7616, 0.3277, 0.4589], ["N", 0.7785, 0.8196, 0.2998], ["O", 0.3192, 0.2451, 0.7247], ["Al", 0.8298, 0.4536, 0.4071], ["Si", 0.3633, 0.5728, 0.653], ["O", 0.9836, 0.7478, 0.2833], ["Si", 0.0512, 0.1927, 0.1483], ["O", 0.9899, 0.933, 0.8893], ["N", 0.745, 0.8725, 0.9699], ["Si", 0.3133, 0.9779, 0.8901], ["O", 0.6711, 0.5127, 0.7419], ["O", 0.572, 0.9095, 0.6849], ["Si", 0.6408, 0.7757, 0.9571], ["O", 0.7342, 0.6989, 0.63], ["Si", 0.8983, 0.0997, 0.3357], ["O", 0.5439, 0.3162, 0.5467], ["O", 0.3325, 0.6485, 0.9239], ["O", 0.6989, 0.3383, 0.8903], ["Si", 0.6508, 0.064, 0.2498], ["N", 0.5101, 0.5233, 0.9572], ["N", 0.3797, 0.4948, 0.5253], ["Si", 0.4869, 0.8142, 0.7456], ["Al", 0.4838, 0.1331, 0.0337], ["N", 0.4591, 0.5698, 0.3123], ["N", 0.8776, 0.4405, 0.2501], ["O", 0.9465, 0.9286, 0.1028], ["Si", 0.7213, 0.029, 0.0024], ["O", 0.2328, 0.5823, 0.6669], ["N", 0.9199, 0.1597, 0.4642], ["N", 0.0987, 0.3367, 0.1628], ["N", 0.4497, 0.4611, 0.7221], ["O", 0.417, 0.0223, 0.9604], ["Si", 0.259, 0.2528, 0.3758]]}, "run_times": ["r²SCAN and HSE06 on the channel's crystal in our DFT code (8 atoms): 8 s on 16 vCPUs (Intel Xeon).", "melt, quench and vibrations of the glass with PET-MAD, 6 runs (126 atoms): 1,090 to 1,171 s each on 4 vCPUs (Intel Xeon).", "r²SCAN relaxation of the glass in our DFT code, 5 runs (126 atoms): 115 to 308 s each on 16 vCPUs (AMD EPYC, Intel Xeon).", "levels of the glass in our DFT code, once with HSE06 and twice with dielectric-dependent PBE0, 5 runs (126 atoms): 149 to 231 s each on 16 vCPUs (AMD EPYC).", "r²SCAN relaxation of the glass in our DFT code, with no result: 765 s on 16 vCPUs (Intel Xeon).", "melt and quench of the insulator on the channel with PET-MAD, 10 runs (301 atoms): 784 to 2,051 s each on 16 vCPUs (AMD EPYC, Intel Xeon).", "r²SCAN relaxation of the stack in our DFT code, 10 runs (397 atoms): 157 to 640 s each on 16 vCPUs (AMD EPYC, Intel Xeon)."]}